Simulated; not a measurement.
{"property": "adsorption energy", "adsorbate": "toluene", "adsorbate_name": "toluene", "adsorbate_formula": "C7H8", "surface": "bare Cu(111)", "series": ["Adsorption of substituted benzenes on bare Cu(111), changing the substituent", "Adsorption of toluene on the metals, nitrides and oxides that meet in selective deposition, changing the surface"], "definition": "The energy of the slab with one adsorbate, less those of the relaxed clean slab and the free adsorbate, so that a negative one means binding. It has no zero-point, thermal or spin–orbit term.", "method": "Plane-wave PAW DFT, with a dipole correction and Gaussian smearing of 0.2 eV, extrapolated to none. r²SCAN+rVV10 relaxed the slabs at a cutoff of 570 eV with a shifted 2×2 mesh, and their energies are single points with a shifted 4×4 mesh. rev-vdW-DF2 and vdW-DF2 each relaxed the lowest structure and its references again, with no search of its own (so a looser form may be lower in it) and with the slab scaled to its own lattice, at 510 eV (570 for vdW-DF2). The free adsorbate is in a box, at Γ with 0.01 eV of smearing, relaxed from a conformer that the learned potential OrbMol chose. The DFT code's cutoffs are the middle of a smooth edge, and its single points have its search for lower electronic states. The slab's runs have no spin.", "slab": "The slab was cut from the bulk crystal, with 4 atomic layers. The lowest 2 are held at the bulk's places. Its cell has 64 Cu, and one adsorbate on one side, which is 1.14 per nm².", "search": "The learned potential PET-MAD with D3 and another learned potential proposed poses from 240 starts and 56 further moves. DFT took a few steps in 5 trials, and went on to relax 3. The search was for the whole molecule, and didn't look for its reactions, whose products may lie much lower. Starts were put in contact, so a barrier may lie between the gas and a structure here.", "known_errors": "Against 16 measured energies of NH₃ and small organic molecules on Cu, Ag, Au and Pt, r²SCAN+rVV10 failed our check. It missed them by 0.22 eV on average (31% of their mean), always binding too strongly, and changes between like cases by 0.22 eV (42%). The other methods' errors in the energies were 11% in rev-vdW-DF2, 34% in vdW-DF2 and 55% in RPBE (4 cases). Against the RPA on its own structures, on Cu, Ru, Mo and TiN, r²SCAN+rVV10 bound molecules more strongly by 0.42 eV on average (44%, in 38 cases), and atoms and radicals by 0.45 eV (12%, in 17). rev-vdW-DF2 did so by 21% and 13%. In 70 random cases, two searches that were at least as thorough as this one differed by over 0.05 eV in five (by up to 1.2 eV, or about 50%), and in a sixth only one of them found a minimum with the molecule whole. So a lower structure is missed in a few per cent or more. In 25 cases, 1.3 to 2 times the area moved the energy by 0.02 eV on average (1%), and 0.19 at most. On ten metallic faces two more held layers moved CO's and O's energies by 0.06 eV on average (2%), and by 0.13 at most.", "adsorption_energy_eV": {"r²SCAN+rVV10": -0.91, "rev-vdW-DF2": -0.68, "vdW-DF2": -0.53}, "agreement": "The 3 functionals agree on the sign. They span 0.38 eV, or 42% of r²SCAN+rVV10's value.", "log10_of_the_desorption_rate_per_s": {"about": "Only an estimate, which takes the binding energy for the barrier. Its prefactor of 1e16 per second is assumed, and could be off by two or three powers of ten. Each 0.1 eV of error in the energy is about another, and r²SCAN+rVV10 mostly binds too strongly, so the true rate is probably higher, and may lie outside the range. A reaction may come first.", "150 °C": {"r²SCAN+rVV10": 5, "range_over_the_functionals": [5, 10]}, "300 °C": {"r²SCAN+rVV10": 8, "range_over_the_functionals": [8, 11]}}, "in_r²SCAN+rVV10": {"geometry": {"about": "A bond here is a distance within 0.4 Å of the sum of two covalent radii, or 0.3 Å with H, and a partial one within about 0.7 Å.", "binding": "Its C is near enough to the surface's Cu for a long or partial bond.", "bonds_to_the_surface": {"adsorbate C (which had bonds to 2 C and 1 H) to surface Cu": {"ang": [2.52], "bond_index_ICOBI": [0.06]}}, "height_of_its_lowest_C_over_the_outermost_Cu_ang": 2.58, "its_most_changed_bonds_free_and_adsorbed_ang": {"C–C": [[1.389, 1.399], [1.39, 1.399], [1.389, 1.396], [1.395, 1.401]]}, "angles_free_and_adsorbed_deg": {"at its bonded C": [[119.4, 120.3, 120.3], [119.1, 120.4, 120.4]]}, "largest_move_in_the_slab_but_for_H_ang": {"Cu": 0.06}, "shortest_distance_to_its_periodic_images_ang": 4.58}, "parts_of_the_energy_eV": {"straining_the_slab": 0.03, "straining_the_adsorbate": 0.02, "between_its_periodic_images_without_the_slab": 0.0, "joining_the_two_in_those_shapes": -0.96}, "rVV10's_term_within_the_whole_eV": -0.59, "bader_charges_e": {"net_on_the_adsorbate's_atoms": 0.01, "at_its_closest_bonds_before_and_after": {"adsorbate C (which had bonds to 2 C and 1 H)": [-0.01, -0.07], "surface Cu": [-0.03, 0.06]}}, "dipole_of_the_free_adsorbate_debye": 0.44, "work_function_clean_and_covered_eV": [4.93, 3.86], "d_band_centre_of_the_clean_site_from_the_fermi_level_eV": {"Cu": -2.6}, "structure": {"about": "In Å, from the slab's nearest atom, with z along the outward normal.", "cell_ang": [[10.07, 0.0, 0.0], [-5.035, 8.721, 0.0], [0.0, 0.0, 27.0]], "adsorbate": ["C -0.02 -4.26 3.16", "C 0.00 -2.79 2.87", "C 1.22 -2.10 2.75", "C 1.24 -0.71 2.59", "C 0.04 0.01 2.52", "C -1.17 -0.68 2.60", "C -1.19 -2.07 2.76", "H -0.04 -4.43 4.24", "H -0.90 -4.74 2.73", "H 0.87 -4.76 2.76", "H 2.15 -2.64 2.83", "H 2.19 -0.19 2.55", "H 0.06 1.09 2.48", "H -2.11 -0.13 2.57", "H -2.14 -2.59 2.85"], "nearest_atoms_of_the_slab": ["Cu 0.00 0.00 0.00", "Cu 2.53 -0.02 -0.07", "Cu -2.53 -0.02 -0.07", "Cu 1.28 -2.22 -0.03", "Cu -1.28 -2.22 -0.03", "Cu 0.00 -4.39 -0.08", "Cu 1.26 2.18 -0.07", "Cu -1.27 2.18 -0.07", "Cu -2.53 -4.39 -0.06", "Cu 2.52 -4.39 -0.06", "Cu -1.26 -6.57 -0.06", "Cu 3.79 -2.21 -0.06", "Cu -3.79 -2.21 -0.06", "Cu 1.26 -6.56 -0.06", "Cu 5.04 -0.02 -0.05"]}}, "as_the_other_functionals_relaxed_it": {"rev-vdW-DF2": {"lattice_longer_by_percent": 1.3, "binding": "No atom of it is within bonding distance of the surface, and it has no ordinary hydrogen bond.", "distance_from_its_C_to_Cu_ang": 2.85}, "vdW-DF2": {"lattice_longer_by_percent": 5.4, "binding": "No atom of it is within bonding distance of the surface, and it has no ordinary hydrogen bond.", "distance_from_its_C_to_Cu_ang": 3.41}}, "orbital_levels_from_the_vacuum_eV": {"about": "An empty level within 1.2 eV of the vacuum is left out.", "r²SCAN+rVV10": {"free_adsorbate": {"highest_filled": -6.14}}}, "runs_below": "They are those on the slab with its adsorbate, and any that ran out of memory. The references' had like inputs, and are left out with their warnings. The first steps were stopped after six on purpose, which the DFT code can call a failure.", "run_times": ["relaxations with a learned potential, and not DFT (79 atoms): 15 s on one shared H100.", "search for poses with the learned potential PET-MAD-S 1.6.0 and D3 (79 atoms): 1,181 s on 16 vCPUs (Intel Xeon).", "r²SCAN+rVV10 first steps from several poses in the DFT code, 2 runs (79 atoms): 243 to 1,063 s each on 8 vCPUs (AMD EPYC).", "r²SCAN+rVV10 relaxation, 3 runs (79 atoms): 107 to 1,473 s each on 8 vCPUs (AMD EPYC, Intel Xeon).", "r²SCAN+rVV10 single point, 2 runs (79 atoms): 346 to 724 s each on 16 vCPUs (AMD EPYC).", "rev-vdW-DF2 relaxation (79 atoms): 271 s on 8 vCPUs (AMD EPYC).", "rev-vdW-DF2 single point (79 atoms): 70 s on 16 vCPUs (AMD EPYC).", "vdW-DF2 relaxation (79 atoms): 1,400 s on 8 vCPUs (Intel Xeon).", "vdW-DF2 single point (79 atoms): 101 s on 16 vCPUs (AMD EPYC)."]}